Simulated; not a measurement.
{"formula": "SbCl3", "space_group": "Pnma", "property": "band gap under pressure", "method": {"name": "r²SCAN+rVV10, from cells of slightly less and more volume with the shape and atoms relaxed, at 0 K", "program": "dft", "known_error": "In our tests of r²SCAN on nine mostly stiff crystals without moments, the gap's dE/d ln V was on average 1.0 eV from the measured one and its dE/dP 7 meV per GPa, though a soft crystal's error per GPa can be many times that."}, "notes": ["Its molecules, chains or layers are only weakly bound to one another, so the modulus, and any slope per GPa, is rough.", "The slopes leave out spin–orbit coupling, which can change them.", "The remaining notes are on the crystal's structure and ground state.", "In a crystal of molecules, the gap in r²SCAN+rVV10 was typically 35 to 45% narrower than by G₀W₀ in our tests."], "values": {"gap_slope_with_pressure_meV_per_GPa": -134, "gap_slope_with_log_volume_eV": 1.46, "least_direct_gap_slope_with_log_volume_eV": 1.36, "hydrostatic_bulk_modulus_GPa": 10.9}, "structure": {"cell": {"a": 7.929, "b": 9.096, "c": 6.262}, "sites": [["Sb", "4c", 0.0197, 0.25, 0.0205], ["Cl", "4c", 0.4377, 0.25, 0.8438], ["Cl", "8d", 0.1792, 0.5652, 0.8687]], "relaxed_in": "r²SCAN+rVV10", "starting_structure": "a calculated one from the Materials Project"}, "ground_state": {"method": "r²SCAN+rVV10", "program": "dft", "energy_above_hull_meV_per_atom": 0, "band_gap_eV": 3.89, "band_gap_with_spin_orbit_eV": 3.81, "magnetic_order": "none"}, "notes_on_the_results": {"notes": ["With 2% less and more volume (steps of 0.02 in ln V), and the shape and atoms relaxed, the pressure changes by +0.23 and −0.20 GPa, which is a bulk modulus of 10.9 GPa. Each 1% of volume changes a by 0.40%, b by 0.28% and c by 0.32%.", "The r²SCAN+rVV10 gap changes by −29 meV when squeezed and by +29 meV when stretched, so dE/d ln V is 1.46 eV and dE/dP is −133.8 meV per GPa.", "The least direct gap changes by −27 meV when squeezed and by +27 meV when stretched, so its dE/d ln V is 1.36 eV and its dE/dP is −124.9 meV per GPa."]}, "run_times": {"this_property": ["r²SCAN+rVV10 relaxation in a fixed cell, 8 runs (16 atoms, 80 k-points): from 5 s (1 step) to 33 s (5 steps) on 16 vCPUs, summing to 97 s.", "r²SCAN+rVV10 single point with band energies, 3 runs (16 atoms, 24 k-points, bands at 47 k-points): 5 to 16 s each on 16 vCPUs, summing to 34 s.", "Together these used 35 vCPU-minutes."]}}